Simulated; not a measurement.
{"formula": "Sr2Pt3Al9", "space_group": "C2/c", "property": "plasma frequency and Fermi velocity", "method": {"name": "r²SCAN", "program": "The DFT code and BoltzTraP2 26.3.1", "known_error": "In our tests on 28 metals, its plasma frequencies missed the measured ones by 13% in the median and were mostly too high, most of all in the magnets Fe and FeSn, at 1.7 and 2.6 times the measured."}, "notes": ["BoltzTraP2 interpolated the bands from 2414 irreducible k-points. The sums over the Fermi surface are at 300 K, without spin–orbit coupling. The plasma frequency is Drude's, unscreened. All electrons are taken to have one mean free path λ, which isn't calculated. Correlations that make electrons heavier are left out."], "structure": {"cell": {"a": 13.346, "b": 7.662, "c": 10.665, "beta": 114.76}, "sites": [["Sr", "8f", 0.1682, 0.0834, 0.2495], ["Pt", "4c", 0.25, 0.25, 0], ["Pt", "8f", 0.0849, 0.245, 0.5005], ["Al", "4e", 0, 0.3783, 0.25], ["Al", "8f", 0.0596, 0.0868, 0.9273], ["Al", "8f", 0.1008, 0.3192, 0.748], ["Al", "8f", 0.0997, 0.4167, 0.0524], ["Al", "8f", 0.2242, 0.4186, 0.4297]], "relaxed_in": "r²SCAN", "starting_structure": "a calculated one from the Alexandria database"}, "values": {"plasma_frequency_eV": 3.01, "rms_fermi_velocity_1e5_m_per_s": 6.07, "resistivity_times_mean_free_path_1e-16_ohm_m2": 35.0, "lowest_plasma_frequency_eV": 1.93, "highest_plasma_frequency_eV": 3.44, "resistivity_times_mean_free_path_along_best_axis_1e-16_ohm_m2": 27.3, "resistivity_times_mean_free_path_along_worst_axis_1e-16_ohm_m2": 76.1}, "ground_state": {"method": "r²SCAN", "program": "dft", "energy_above_hull_meV_per_atom": 11, "magnetic_order": "none"}, "notes_on_the_results": {"notes": ["The plasma frequency is 3.44 eV along b, 3.42 along a and 1.93 normal to the ab plane, with a root mean square of 3.01. On their own k-mesh, these sums have 0.17 states per eV and atom at the Fermi level.", "The resistivity times λ is 27.3 × 10⁻¹⁶ Ω m² along a, 27.8 along b and 76.1 normal to the ab plane, with a harmonic mean of 35.0."]}, "run_times": {"this_property": ["r²SCAN single point with band energies, 11 runs (28 atoms, 100 k-points): from 24 s (bands at 44 k-points) to 96 s (bands at 927 k-points) on 16 vCPUs (AMD EPYC), summing to 10 min.", "BoltzTraP2, band interpolation and Boltzmann transport, 5 runs (28 atoms, 6 bands): from 3 s (44 irreducible k-points) to 35 s (2,414 irreducible k-points) on 4 vCPUs (AMD EPYC), summing to 54 s.", "Together these used 2.8 vCPU-hours."]}}